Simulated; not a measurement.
{"title": "CCl₄ breaking its C–Cl bond, on bare W(110)", "sort": "an etchant's dissociation", "process": "chemical etching, by neutral molecules or atoms in a vacuum, with no ions, light or solvent", "equation": "the surface + CCl₄(g) → CCl (on 3 W) + 3 Cl (each on 3 W)", "notation": "A star marks an atom that is bound to the rest of the solid, a dot a dangling bond, and (g) one molecule or atom in the gas.", "surface": "bare W(110).", "molecules": ["CCl₄, carbon tetrachloride"], "series": [{"series": "A molecule breaks one of its bonds on a bare surface (the surface: bare W(110))", "what_changes": "the etchant", "here": "CCl₄"}, {"series": "A molecule breaks one of its bonds on a bare surface (the etchant: CCl₄)", "what_changes": "the surface and its site", "here": "bare W(110)"}], "method": {"slab": "The slab was cut from the bulk crystal, with 4 atomic layers. The lowest 2 are held at the bulk's places. For this record DFT relaxed all but the 32 held atoms of the slab's 64 (W₆₄), in a periodic cell of 10.95 by 10.95 Å at 109° (1.13 nm²) that is 25 Å high.", "dft": "Plane-wave PAW DFT, with a cutoff of 510 eV (around which the plane waves fade out), a 3×3 mesh of k-points centred on Γ, Gaussian smearing of 0.2 eV and a dipole correction. Each gas is one molecule in a box, at the same cutoff. Structures were converged on r²SCAN+rVV10's own forces, to 0.03 eV/Å unless a doubt says otherwise, by our optimiser, in which a learned potential only chooses the next point. Each energy is then a single point with a search for lower electronic states, magnetic ones included. The values in rev-vdW-DF2 and RPBE are such single points on r²SCAN+rVV10's structures, and not those methods' own minima or saddles. RPBE has no dispersion term, so can put a state that dispersion binds, as it does a large adsorbed molecule, far too high.", "search": "Paths were searched with the potential PET-MAD (PET-MAD-S 1.6, learned from r²SCAN without spin), with D3(BJ) added. From 3 choices of reacting atoms it relaxed 80 poses with the bonds half made, tried to climb from 5 of them to saddles, and drove the bonds from 10 other starts, and found 9 paths, repeats included. The choices were of these sorts: with only Cl drawn to W; with Cl drawn to W and C to W. One of the lowest paths was then tried in DFT. A lower path, or another reaction altogether, may exist. Any barrier between the gas and the path's start wasn't searched for in DFT. Beside those counts, a second search from 25 new starts, with another learned potential, offered DFT no further path. The lowest product was sought from poses of the whole gas, and then by 603 relaxations in another learned potential, with the fragments set down at random sites or as in like cases' products. DFT relaxed 2 of the forms that those searches gave. The times that are listed leave out those searches' runs on the potentials.", "zero_point_terms": "They are harmonic, from the vibrations of 6 atoms at and around the reacting bonds, with all the others held."}, "known_errors": ["This sort of step hasn't been checked against measurements. Where 17 saddles from the same search were set against experiments, mostly for small molecules on silicon and metals, r²SCAN+rVV10's energy from the gas was off by 0.38 eV on average (70% of their mean size), and too low in 16. In a related check of 14 measured bonds of H, O, Cl and I atoms to metals, r²SCAN+rVV10 overbound by a mean 12% (28% in the four with a halogen), where RPBE erred by 5%.", "In a random 44 steps with a whole barrier, a harder search from another seed moved that by a mean 0.04 eV (3%), and lowered no highest saddle by over 0.05 eV, but in two it found only a barrier 0.3 or 0.5 eV (5 or 48%) higher. Of eight with a partial or stray path, it lowered one by 1.05 eV (75% of those barriers' mean). Of 11 with no barrier, it gave a saddle in one. ", "Energies are electronic ones, extrapolated to no smearing, with no zero-point, thermal or entropy terms and no spin–orbit coupling. They hold for this slab and coverage, and the slab's size wasn't varied for this case."], "doubts": ["Some of these results are doubtful; see the notes after them."], "reacting_bonds": {"mechanism_searched": "One C–Cl bond parts. The halves were drawn towards open atoms of the surface, but are free to end anywhere, or to part further.", "site_and_mechanism": "with only Cl drawn to W", "bonds_to_break": ["Cl66–C65"], "pairs_that_the_search_drew_together": ["W49–Cl66"]}, "outcome": "No barrier was found along this path. DFT followed it downhill to the reacted state. It starts 0.29 eV below the reactants apart, with the gas's nearest atom 4.0 Å from one of the surface's. The lowest product found with no other bond of the gas parted is CCl₃ (on 3 W) + Cl (on 3 W). Off the path, one of the potential's adsorbed complexes fell in DFT to CCl (on 4 W) + 3 Cl (each on 3 W), for a lower reaction energy, of -9.70 eV in r²SCAN+rVV10, which includes any change in the surface's own bonds.", "values": [{"quantity": "barrier from the path's start to its end", "definition": "No saddle was found, in r²SCAN+rVV10. The other methods didn't test that.", "eV": {"r²SCAN+rVV10": 0.0}}, {"quantity": "reaction energy", "definition": "The energy of the path's end less that of the reactants apart. It's negative where the step releases energy. The product is the minimum in which this path ends, and may not be the lowest.", "eV": {"r²SCAN+rVV10": -9.36, "rev-vdW-DF2": -8.46, "RPBE": -6.71}, "agreement": "The slab's 2 methods with dispersion agree on the sign, and span 0.90 eV, or 10% of r²SCAN+rVV10's value. RPBE, without dispersion, has the same sign as r²SCAN+rVV10.", "zero_point_term_to_add_eV": {"r²SCAN+rVV10": -0.01}}, {"quantity": "reaction energy to the lowest product found, with no further reaction", "definition": "The energy of the same bond's splitting, to the lowest product of a separate search over sites and conformers, which a learned potential proposed and DFT relaxed. No path to that product was calculated. This case's series take this value. In it C65 is bonded to Cl69, Cl68, Cl67 and W52; Cl66 is bonded to W53, W54 and W49. The path's own product is lower, but has reacted further.", "eV": {"r²SCAN+rVV10": -4.63, "rev-vdW-DF2": -4.19, "RPBE": -2.67}, "agreement": "The slab's 2 methods with dispersion agree on the sign, and span 0.44 eV, or 10% of r²SCAN+rVV10's value. RPBE, without dispersion, has the same sign as r²SCAN+rVV10."}], "states": {"about": "All of these are r²SCAN+rVV10's, unless a key names another method. An atom's number is its place in the cell, and a bonded neighbour is any atom within about 1.3 times the sum of the covalent radii, which at a saddle can be a mere contact. Energies count from the surface before the step, with any arriving gas far away. Where a molecule has no bound empty level, its LUMO is a state of its box. A d band's centre is taken from 10 eV below the Fermi level to 5 eV above. The dipole is the whole cell's, and is positive where its positive end is on top.", "in_order": [{"state": "the surface before the step", "is": "a minimum", "bonded_neighbours_Å": {"W49": "10 W at 2.68 to 3.16"}, "bader_charges_e": {"W49": -0.06}, "work_function_eV": 4.99, "d_band_centres_from_the_fermi_level_eV": {"W49": -0.2}, "dipole_e_Å": 0.06}, {"state": "the arriving gas", "is": "a molecule of CCl₄", "lengths_Å": {"Cl66–C65": 1.77}, "bonded_neighbours_Å": {"C65": "Cl67 1.77, Cl68 1.77, Cl66 1.77, Cl69 1.77", "Cl66": "C65 1.77"}, "bader_charges_e": {"C65": 0.54, "Cl66": -0.13}, "homo_lumo_gap_eV": {"r²SCAN+rVV10": 5.31}}, {"state": "the path's start", "is": "no minimum, but the point from which DFT's free relaxation began, as the potential's search placed it", "energy_eV": -0.29, "lengths_Å": {"Cl66–C65": 1.78, "W49–Cl66": 4.04}}, {"state": "the path's end", "is": "a minimum", "energy_eV": -9.36, "lengths_Å": {"Cl66–C65": 3.24, "W49–Cl66": 2.61}, "bonded_neighbours_Å": {"W49": "C65 2.10, Cl66 2.61, 10 W at 2.72 to 3.17", "C65": "Cl67 1.74, W52 2.07, W49 2.10, W64 2.18", "Cl66": "W53 2.49, W54 2.53, W49 2.61"}, "bader_charges_e": {"W49": 0.45, "C65": -0.82, "Cl66": -0.61, "sum over the atoms from the gas": -2.9}, "work_function_eV": 4.77, "dipole_e_Å": 0.2, "other_bonds_since_the_reactants": "W49–C65, W51–Cl68, W52–C65, W52–Cl68, W53–Cl66, W54–Cl66, W56–Cl68, W60–Cl69 and 3 more formed, and C65–Cl68 and C65–Cl69 parted"}]}, "structures": {"about": "Positions in Å of the reacting groups and the atoms that hold them, with the vacuum along +z. The minima and saddles are r²SCAN+rVV10's. The slab is periodic in its plane, so two bonded atoms may be printed a cell apart.", "the path's start": "W49 3.65 5.16 12.65; W51 5.48 0.00 12.64; W52 4.56 2.58 12.64; W53 6.39 5.16 12.65; W54 5.48 7.74 12.64; W56 7.30 2.58 12.64; W60 -0.91 2.58 12.64; W61 0.91 5.16 12.64; W64 1.83 2.58 12.64; C65 4.83 4.39 17.96; Cl66 4.63 5.47 16.56; Cl67 6.13 5.00 18.99; Cl68 5.24 2.77 17.38; Cl69 3.32 4.33 18.88", "the path's end": "W49 3.63 5.16 12.73; W51 5.47 -0.04 12.67; W52 4.57 2.54 12.70; W53 6.44 5.15 12.64; W54 5.44 7.77 12.66; W56 7.33 2.60 12.66; W60 -0.96 2.59 12.65; W61 0.86 5.25 12.67; W64 1.87 2.57 12.76; C65 3.33 3.54 14.03; Cl66 5.21 6.13 14.57; Cl67 3.33 3.56 15.78; Cl68 5.99 1.58 14.57; Cl69 0.34 3.52 14.56"}, "notes_on_the_results": {"doubts": ["By the path's end, C65–Cl68 and C65–Cl69 parted too. The search didn't ask for that, and the energies include it."]}, "run_times": ["search for the step's paths with the learned potential PET-MAD and D3(BJ) (69 atoms): 1,265 s on 16 vCPUs (AMD EPYC).", "starts for a second search with the learned potential PET-MAD and D3(BJ) (69 atoms): 161 s on 8 vCPUs (Intel Xeon).", "searches for saddles and their ends with a learned potential, and not DFT (69 atoms): 20 s on one shared H100.", "r²SCAN+rVV10 relaxation, with the learned potential PET-MAD choosing the steps, 4 runs (64 to 69 atoms): 185 to 2,079 s each on 16 vCPUs (AMD EPYC, AMD EPYC 9755, Intel Xeon, Intel Xeon 6975P-C).", "r²SCAN+rVV10 single point, with a search for lower electronic states, 6 runs (64 to 69 atoms): 874 to 1,605 s each on 16 vCPUs (AMD EPYC 9755, Intel Xeon).", "r²SCAN+rVV10 relaxation of a molecule in the DFT code, with the learned potential PET-MAD choosing the steps (5 atoms): 13 s on 8 vCPUs (AMD EPYC).", "r²SCAN+rVV10 single point of a molecule in the DFT code, with a search for lower electronic states (5 atoms): 16 s on 8 vCPUs (AMD EPYC).", "r²SCAN+rVV10 search for saddles and their ends in the DFT code, with the learned potential PET-MAD choosing the steps (69 atoms): 1,851 s on 16 vCPUs (Intel Xeon).", "rev-vdW-DF2 single point, with a search for lower electronic states, 3 runs (64 to 69 atoms): 526 to 584 s each on 16 vCPUs (AMD EPYC 9755, Intel Xeon).", "RPBE single point, with a search for lower electronic states, 3 runs (64 to 69 atoms): 298 to 537 s each on 16 vCPUs (AMD EPYC, AMD EPYC 9755, Intel Xeon).", "rev-vdW-DF2 single point of a molecule in the DFT code, with a search for lower electronic states (5 atoms): 15 s on 8 vCPUs (AMD EPYC).", "RPBE single point of a molecule in the DFT code, with a search for lower electronic states (5 atoms): 16 s on 8 vCPUs (Intel Xeon).", "r²SCAN+rVV10 force constants by finite differences in the DFT code, 2 runs (64 to 69 atoms): 183 to 1,297 s each on 16 vCPUs (AMD EPYC, Intel Xeon).", "r²SCAN+rVV10 force constants by finite differences in the DFT code (5 atoms): 65 s on 8 vCPUs (AMD EPYC)."]}